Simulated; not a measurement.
{"formula": "Hf3RuIr2", "space_group": "Cmmm", "property": "electric field gradients and quadrupole couplings", "method": {"name": "r²SCAN", "program": "dft", "known_error": "In our tests on 74 crystals, none a known magnet or with a U, 83 quadrupole couplings lay typically 10% from the measured ones, but small ones can be far off, and in four salts with nearly degenerate d orbitals Fe's Mössbauer splittings were mostly 1.6 to 3 times too large."}, "notes": ["Spin–orbit coupling is left out, which can move the gradients at and beside Hf and Ir. In our tests it moved some heavy elements' by next to nothing, and Bi's in Bi₂Se₃ by over half.", "The gradients are those of the magnetic state, whose order, uneven filling of the orbitals or slight distortion can give a site a gradient or an asymmetry that the structure's symmetry forbids. An NQR line leaves out the hyperfine field of that order, which would split it.", "The remaining notes are on the crystal's structure and ground state.", "The magnetic orders were compared without spin–orbit coupling, which is strong on Ru, and can change which is lowest."], "caution": "Some of these results are doubtful; see the notes after them.", "structure": {"cell": {"a": 4.673, "b": 14.034, "c": 6.307}, "sites": [["Hf", "4k", 0, 0, 0.2507], ["Hf", "8n", 0, 0.3324, 0.2501], ["Ru", "4i", 0, 0.1672, 0], ["Ir", "2b", 0.5, 0, 0], ["Ir", "2c", 0.5, 0, 0.5], ["Ir", "4j", 0, 0.1661, 0.5]], "relaxed_in": "r²SCAN", "starting_structure": "a calculated one from the Alexandria database"}, "values": {"sites": null}, "ground_state": {"method": "r²SCAN", "program": "dft", "energy_above_hull_meV_per_atom": 80, "magnetic_order": "ferromagnetic", "kind_of_order_is_decided_in_this_method": false}, "notes_on_the_results": {"notes": ["The gradients are for atoms at rest. Vzz is the tensor's principal value of largest size, in 10²¹ V/m², and η its asymmetry. C_Q is the size of eQVzz/h, for ¹⁹¹Ir, which has spin 3/2 and Q = +816 mb (Stone, IAEA, INDC(NDS)-0833, 2021). A site's number counts its element's sites in the structure's order. None is given as a value, since a gradient at Ir didn't settle.", "The gradient at Ir1 didn't settle, since its Vzz of about +0.30 changes by 0.58 on a coarser mesh of k-points.", "At Ir2, Vzz = −3.44 along c (towards a neighbouring Ir) and η = 0.38, so ¹⁹¹Ir has C_Q = 67.8 MHz and its NQR line at 34.7 MHz.", "At Ir3, Vzz = −12.3 along c and η = 0.03, so ¹⁹¹Ir has C_Q = 242 MHz and its NQR line at 121 MHz.", "By Löwdin's projections, Ir2's d orbitals hold 8.02 electrons, and dxy + dx²−y² − (dxz + dyz)/2 − dz² is +0.06, with z along the axis of Vzz; Ir3's d orbitals hold 8.00 electrons, and dxy + dx²−y² − (dxz + dyz)/2 − dz² is +0.09, with z along the axis of Vzz. These counts move charge from anions to cations, so they compare only between sites with like neighbours, and to about 0.03 electron. A positive imbalance makes Vzz more positive, but uneven p orbitals, which aren't counted, often outweigh it.", "Vzz at other sites: Hf1 +0.78, Hf2 +1.80, Ru −2.07. Vzz at Hf1 is unsure, since it changes much with the k-points.", "At another element's site that isn't called unsure, a coarser mesh of k-points may change the gradient by up to a quarter, or by 0.04 × 10²¹ V/m² where it is small.", "The remaining notes are on the crystal's structure and ground state.", "The magnetic order is undecided, since the lowest states are too close to rank with confidence. DFT often gives a metal weak moments that the real one lacks, so this one's may not be real."]}, "run_times": {"this_property": ["r²SCAN single point with electric field gradients, 2 runs (12 atoms, spin-polarised, 800 eV cutoff): 6.8 min (432 k-points) and 13 min (900 k-points) on 16 vCPUs (Intel Xeon).", "r²SCAN single point (12 atoms, 432 k-points, spin-polarised): 87 s on 16 vCPUs (Intel Xeon).", "Together these used 5.6 vCPU-hours."]}}